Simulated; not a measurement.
{"formula": "V2O5", "space_group": "Cc", "property": "band gap under pressure", "method": {"name": "r²SCAN, from cells of slightly less and more volume with the shape and atoms relaxed, at 0 K", "program": "dft", "known_error": "In our tests of r²SCAN on nine mostly stiff crystals without moments, the gap's dE/d ln V was on average 1.0 eV from the measured one and its dE/dP 7 meV per GPa, though a soft crystal's error per GPa can be many times that."}, "notes": ["The remaining notes are on the crystal's structure and ground state.", "The gap in r²SCAN is typically 20 to 30% too narrow, by our tests."], "caution": "Some of these results are doubtful; see the notes after them.", "values": {"gap_slope_with_pressure_meV_per_GPa": -6.8, "gap_slope_with_log_volume_eV": 0.14, "least_direct_gap_slope_with_log_volume_eV": 0.64, "hydrostatic_bulk_modulus_GPa": 19.8}, "measured": ["Measured on V2O5 (Pmmn): bulk modulus 50 GPa."], "structure": {"cell": {"a": 7.603, "b": 7.31, "c": 7.568, "beta": 116.41}, "sites": [["V", "4a", 0, 0.1266, 0], ["V", "4a", 0.2024, 0.2708, 0.7061], ["O", "4a", 0.1191, 0.2632, 0.9038], ["O", "4a", 0.1623, -0.0197, 0.1732], ["O", "4a", 0.3306, 0.5039, 0.3222], ["O", "4a", 0.3906, 0.245, 0.6119], ["O", "4a", 0.5167, 0.1575, 0.0203]], "relaxed_in": "r²SCAN", "starting_structure": "a calculated one from the Open Quantum Materials Database"}, "ground_state": {"method": "r²SCAN", "program": "dft", "energy_above_hull_meV_per_atom": 15, "band_gap_eV": 1.9, "magnetic_order": "none"}, "notes_on_the_results": {"notes": ["With 2% less and more volume (steps of 0.02 in ln V), and the shape and atoms relaxed, the pressure changes by +0.44 and −0.36 GPa, which is a bulk modulus of 19.8 GPa. Each 1% of volume changes a by −0.02%, b by 0.42% and c by 0.31%, and the angles too.", "The r²SCAN gap changes by −4 meV when squeezed and by +2 meV when stretched, so dE/d ln V is 0.14 eV and dE/dP is −6.8 meV per GPa.", "The least direct gap changes by −15 meV when squeezed and by +10 meV when stretched, so its dE/d ln V is 0.64 eV and its dE/dP is −32.3 meV per GPa.", "A slope of under 1 eV in the volume is within the method's error, so even its sign is unsure.", "The remaining notes are on the crystal's structure and ground state.", "The crystal lies 15 meV per atom above another structure of this formula, one from our own calculations in space group P4/n."]}, "run_times": {"this_property": ["r²SCAN relaxation in a fixed cell, 7 runs (14 atoms, 243 k-points): from 13 s (2 steps) to 30 s (5 steps) on 16 vCPUs (AMD EPYC), summing to 2.6 min.", "r²SCAN single point with band energies, 3 runs (14 atoms): from 15 s (63 k-points, bands at 43 k-points) to 17 s (54 k-points, bands at 54 k-points) on 4 vCPUs (AMD EPYC), summing to 48 s.", "Together these used 45 vCPU-minutes."]}}